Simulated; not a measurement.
{"property": "binding of a point defect to a dislocation", "host": "AlAs", "host_structure": "zinc-blende", "dislocation": "30° Shockley partial", "burgers_vector": "1/6⟨112⟩, 2.32 Å long", "line": "⟨110⟩", "glide_plane": "{111}", "core": "As core", "form": "glide set, with its core atoms paired along the line", "defect": "S in place of As", "series": ["Substitutes for As, and its vacancy, at the 30° Shockley partial (As core) in AlAs, by defect", "S in place of As at the dislocations of AlAs, by dislocation"], "definition": "The defect's energy in the perfect crystal less that at its best place found at the core, each over the same cell without it, so that a positive value means attraction. The defect is defined by the atoms added and removed, and may take any shape. The main value has the Fermi level at the middle of each method's own gap, and on each side the charge that HSE06 makes stable there, among those found. The cores' own bands keep their filling.", "cell": "A periodic cell of 576 atoms, 16.1 Å long along the line, has two straight dislocations of opposite sign, joined by a ribbon of intrinsic stacking fault. Each lies 19 Å from the nearest other, and the cell was strained to cancel its mean stress, except along the line. The two cores are chemically unlike, and can carry opposite charges, which shifts each one's electrostatic potential. One dislocation takes the defect.", "method": "Plane-wave PAW DFT in our DFT code, at 0 K, with no vibrations or spin–orbit coupling. Every run has a cutoff of 330 eV (the middle of its fade, and below the program's default for many elements), with our DFT code's larger frozen core for As, and Gaussian smearing of 0.01 eV. r²SCAN relaxed the structures, at its own lattice. The values in HSE06 and a dielectric-dependent r²SCAN hybrid (12.1% exact exchange, which is 1/ε∞ in r²SCAN) are single points on those. Each supercell's energy follows our DFT code's search for lower electronic states, magnetic ones included. The reference is a perfect supercell of 576 atoms with the same length along the line. Forces are under 0.02 eV/Å, at the k-point (¼, ¼, ¼). Charged cells have Kumagai and Oba's correction, with r²SCAN's static permittivity (a mean of 10.3), and the two cells are aligned by the potential at the atoms farthest from the cores. A charge counts only where our own test finds its carriers bound to the defect, and not spread through the cell or along a core. A carrier that only a hybrid's own relaxation would trap is missed.", "search": "At the core the learned potential PET-MAD made 62 relaxations, from unlike sites and from random leaps. At each charge of the main search another learned potential relaxed 41 starts. DFT relaxed 26 structures: the lowest of those and some sites picked for their strain or bonding, and at other charges its own lowest and some with a bond opened. The perfect crystal was searched likewise, with 3 in DFT.", "known_errors": "This kind of calculation missed its small check against measurements. In Si, r²SCAN binds neutral O 44% and neutral B 90% more strongly than measured, and neutral Au 53% more weakly, though measurements average over sites. A weaker check of sites, mostly against images of nitride alloys, passed with 9 of 10: in eight cases in GaN, AlN and diamond (four from one experiment) r²SCAN puts the solute on the observed side of the core, as its size alone would, and in GaN it picks the dislocation that gathers more Al, but not the one that gathers more Mg. Binding energies in other hosts, and the charge levels, are unchecked. In 15 repeats, a cell with 1.8 times the atoms changed r²SCAN's binding by 0.025 eV (3%) on average, and by up to 0.08 eV (20%) for a charged dopant in GaAs. In 5, a longer line changed it by 0.016 eV (1%) on average. In 29 random cases, two searches from different seeds, one twice as wide and neither with exchanges of atoms, gave main values within 0.05 eV in 25. For a vacancy and an interstitial in SiC they differed by 0.6 and 0.7 eV (19 and 66%). In 6 cases the energy at some charge differed by over 0.1 eV, so the other charges and the levels are less sure. On 67 bindings in 14 semiconductors, r²SCAN in VASP differed by 0.024 eV (2%) on average, and at most by 0.18 eV (43%), for Cu in InP. That leaves out five in which VASP ended in another spin state, and those in which it gave no value. In 58 tests of r²SCAN, PBEsol and RPBE on small cells, these settings gave forces within 0.5% of those at 600 eV with the default cores.", "doubts": ["A charged defect's binding here includes the electrostatic potential of a charged line, which depends on the distance to the other core, and in a real crystal on its screening."], "charge": {"at_the_core": -1, "in_the_perfect_crystal": 1}, "binding_energy_eV": {"r²SCAN": 1.24, "HSE06": 0.95, "dielectric-dependent r²SCAN hybrid": 1.18}, "agreement": "All find attraction. They span 0.29 eV, or 26% of their mean size.", "by_charge": {"+1": {"r²SCAN at the core": "4 Al at 2.39–2.47 Å, 0.0 μB", "r²SCAN in the perfect crystal": "4 Al at 2.47 Å, 0.0 μB", "binding_eV": {"r²SCAN": 0.09, "HSE06": 0.1}}, "0": {"r²SCAN at the core": "4 Al at 2.40–2.51 Å, 1.0 μB, and metastable, as freeing carriers to a band gains 0.26 eV", "r²SCAN in the perfect crystal": "leaves electrons in a band"}, "−1": {"r²SCAN at the core": "3 Al at 2.31 Å, 0.0 μB", "r²SCAN in the perfect crystal": "leaves electrons in a band"}, "−2": {"r²SCAN at the core": "3 Al at 2.31 Å, 1.0 μB, but not stable while the clean core is neutral, so the core itself may hold these carriers", "r²SCAN in the perfect crystal": "not calculated"}, "−3": {"r²SCAN at the core": "3 Al at 2.29–2.37 Å, 0.0 μB, but not stable while the clean core is neutral, so the core itself may hold these carriers", "r²SCAN in the perfect crystal": "not calculated"}}, "charge_levels": {"about": "Transitions between the charges that count, in eV above the perfect crystal's valence edge, so with no shallow, hydrogen-like ones. HSE06 has only the charges that r²SCAN makes stable in or near its gap, at the core or in the crystal. The core's are given only within the window in which the clean core stays neutral, as judged by the clean array's bands and by opening a bond to trap two carriers.", "r²SCAN": {"crystal's_gap": 1.81, "in_the_perfect_crystal": "none found", "window": [0.69, 1.05], "at_the_core": "none found", "binding_eV_with_the_Fermi_level_at_the_window's_ends": [0.81, 1.53]}, "HSE06": {"crystal's_gap": 2.09, "in_the_perfect_crystal": "none found", "window": [0.68, 1.34], "at_the_core": "none found", "binding_eV_with_the_Fermi_level_at_the_window's_ends": [0.23, 1.55]}}, "by_place": {"about": "r²SCAN's binding at each unlike place that it relaxed, with the charge +1 there and in the perfect crystal. It leaves out 5 where the defect didn't hold that charge or the other dislocation changed, which may be lower.", "columns": ["x from the core's middle (Å)", "y", "the clean site's volume (% over the crystal's)", "nearest atoms", "binding (eV)"], "rows": [[1.0, -4.2, -5.0, "4 Al at 2.39–2.47 Å", 0.09], [-3.6, -0.7, -4.1, "4 Al at 2.39–2.51 Å", 0.01], [9.7, 9.1, 0.0, "4 Al at 2.47–2.48 Å", -0.01, "between the dislocations"], [-2.0, 2.5, 6.2, "4 Al at 2.49–2.59 Å", -0.31]]}, "structures_in_r²SCAN": {"about": "Of the main states. Atoms are given in Å from the guest, with z along the line, and at the core y normal to {111}. The crystal's nearest neighbours are 2.46 Å apart. A Löwdin charge depends on its basis, and suits only a comparison of the two places.", "clean_core": {"period_ang": 8.03, "in_8.03_ang_of_line": {"rings_of_3_4_5_or_7_atoms": {"5": 3}, "atoms_without_their_four_usual_neighbours": {"As bonded to 3 Al and 1 As": 2}}, "shortest_and_longest_bonds_ang": {"Al–As": [2.41, 2.55], "As–As": [2.53, 2.53]}, "least_and_greatest_bond_angle_deg": [91, 125]}, "at_the_core": {"ang_from_the_core's_middle": 0.9, "side": "the extra half-plane's (compressed)", "clean_site's_Voronoi_volume_percent_over_the_crystal's": 5.5, "clean_site's_neighbours": {"Al": 3, "As": 1}, "electron's_potential_energy_at_the_clean_site_over_the_far_atoms'_eV": -0.8, "nearest_atoms": "3 Al at 2.31 Å", "ang_off_its_site": 0.76, "host_atoms_that_moved_over_0.3_bonds": 1, "Lowdin_charge_e": -0.35, "moment_added_to_the_cell_muB": 0.0, "charge_correction_eV": 0.07, "atoms": ["S 0.00 0.00 0.00", "Al -2.05 0.99 0.38", "Al -0.01 -2.31 -0.02", "Al 2.06 0.96 -0.41", "As 3.20 0.17 1.66", "As -3.22 0.18 -1.66", "As 1.10 -3.09 2.01", "As 1.09 -3.07 -2.09", "As -2.31 -3.11 0.18", "As -1.75 3.42 0.78", "As 1.82 3.38 -0.84", "As -3.19 0.17 2.40", "As 3.23 0.17 -2.42", "Al -2.02 0.97 -3.69", "Al 0.61 4.19 1.11", "Al 2.08 0.97 3.73"]}, "in_the_perfect_crystal": {"nearest_atoms": "4 Al at 2.47 Å", "ang_off_its_site": 0.0, "host_atoms_that_moved_over_0.3_bonds": 0, "Lowdin_charge_e": -0.24, "moment_added_to_the_cell_muB": 0.0, "charge_correction_eV": 0.08, "atoms": ["S 0.00 0.00 0.00", "Al 2.33 0.82 0.00", "Al 0.00 -2.47 0.00", "Al -1.16 0.82 2.02", "Al -1.16 0.82 -2.02", "As -1.15 3.27 -1.99", "As -3.46 -0.01 1.99", "As -1.15 3.27 1.99", "As 1.16 -3.25 -2.00", "As -3.46 -0.01 -1.99", "As 3.45 -0.01 2.00", "As 1.16 -3.25 2.01", "As 3.45 -0.01 -2.01", "As -2.31 -3.25 0.00", "As 2.30 3.27 0.00", "As 0.01 -0.01 -4.00", "As 0.01 -0.01 4.00"]}}, "run_times": ["r²SCAN relaxation of the host alone in the dipole's cell, with a search for lower electronic states, in our DFT code (576 atoms): 28 s on one H100.", "a search of a defect's sites and shapes, with the learned potential PET-MAD, 2 runs (576 atoms): 208 to 236 s each on 16 vCPUs (AMD EPYC).", "r²SCAN relaxation of the defect in the dipole's cell, with a search for lower electronic states, in our DFT code, 26 runs (576 atoms): 27 to 138 s each on one H100.", "relaxations with a learned potential, and not DFT, 8 runs (576 atoms): 2 to 17 s each on one shared H100.", "r²SCAN relaxation of the host after the guest has left, in the dipole's cell, with a search for lower electronic states, in our DFT code, 3 runs (576 atoms): 46 to 55 s each on one H100.", "HSE06 single point of the defect in the dipole's cell, with a search for lower electronic states, in our DFT code, 3 runs (576 atoms): 51 to 53 s each on one H100.", "HSE06 single point of the host alone in the dipole's cell, with a search for lower electronic states, in our DFT code (576 atoms): 48 s on one H100.", "r²SCAN relaxation of carriers that the clean core traps, in the dipole's cell, with a search for lower electronic states, in our DFT code, 2 runs (576 atoms): 32 to 42 s each on one H100.", "HSE06 single point of carriers that the clean core traps, in the dipole's cell, with a search for lower electronic states, in our DFT code (576 atoms): 60 s on one H100.", "dielectric-dependent r²SCAN hybrid single point of the defect in the dipole's cell, with a search for lower electronic states, in our DFT code (576 atoms): 70 s on one H100.", "dielectric-dependent r²SCAN hybrid single point of the host alone in the dipole's cell, with a search for lower electronic states, in our DFT code (576 atoms): 67 s on one H100.", "r²SCAN relaxation of the host alone in the perfect supercell, with a search for lower electronic states, in our DFT code (576 atoms): 24 s on one H100.", "r²SCAN relaxation of the defect in the perfect supercell, with a search for lower electronic states, in our DFT code, 3 runs (576 atoms): 27 to 58 s each on one H100.", "HSE06 single point of the defect in the perfect supercell, with a search for lower electronic states, in our DFT code (576 atoms): 49 s on one H100.", "HSE06 single point of the host alone in the perfect supercell, with a search for lower electronic states, in our DFT code (576 atoms): 50 s on one H100.", "dielectric-dependent r²SCAN hybrid single point of the defect in the perfect supercell, with a search for lower electronic states, in our DFT code (576 atoms): 69 s on one H100.", "dielectric-dependent r²SCAN hybrid single point of the host alone in the perfect supercell, with a search for lower electronic states, in our DFT code (576 atoms): 72 s on one H100."]}